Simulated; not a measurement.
{"formula": "CaMg2Cu2Sn2", "space_group": "R-3m", "property": "plasma frequency and Fermi velocity", "method": {"name": "r²SCAN", "program": "The DFT code and BoltzTraP2 26.3.1", "known_error": "In our tests on 28 metals, its plasma frequencies missed the measured ones by 13% in the median and were mostly too high, most of all in the magnets Fe and FeSn, at 1.7 and 2.6 times the measured."}, "notes": ["BoltzTraP2 interpolated the bands from 144 irreducible k-points. The sums over the Fermi surface are at 300 K, without spin–orbit coupling. The plasma frequency is Drude's, unscreened. All electrons are taken to have one mean free path λ, which isn't calculated. Correlations that make electrons heavier are left out."], "values": {"plasma_frequency_eV": 4.07, "rms_fermi_velocity_1e5_m_per_s": 8.03, "resistivity_times_mean_free_path_1e-16_ohm_m2": 24.1, "lowest_plasma_frequency_eV": 3.41, "highest_plasma_frequency_eV": 4.37, "resistivity_times_mean_free_path_along_best_axis_1e-16_ohm_m2": 21.1, "resistivity_times_mean_free_path_along_worst_axis_1e-16_ohm_m2": 33.7}, "structure": {"cell": {"a": 4.483, "c": 25.717}, "sites": [["Ca", "3a", 0, 0, 0], ["Mg", "6c", 0, 0, 0.1354], ["Cu", "6c", 0, 0, 0.4286], ["Sn", "6c", 0, 0, 0.2543]], "relaxed_in": "r²SCAN", "starting_structure": "a calculated one from the Alexandria database"}, "ground_state": {"method": "r²SCAN", "program": "dft", "energy_above_hull_meV_per_atom": 58, "magnetic_order": "none"}, "notes_on_the_results": {"notes": ["The plasma frequency is 4.37 eV in the ab plane and 3.41 along c, with a root mean square of 4.07. On their own k-mesh, these sums have 0.21 states per eV and atom at the Fermi level.", "The resistivity times λ is 21.1 × 10⁻¹⁶ Ω m² in the ab plane and 33.7 along c, with a harmonic mean of 24.1."]}, "run_times": {"this_property": ["r²SCAN single point with band energies, 2 runs (7 atoms, 392 k-points): 15 s (bands at 66 k-points) and 20 s (bands at 144 k-points) on 4 vCPUs (Intel Xeon).", "r²SCAN single point with band energies (7 atoms, 392 k-points, bands at 320 k-points): 13 s on 16 vCPUs (AMD EPYC).", "BoltzTraP2, band interpolation and Boltzmann transport, 2 runs (7 atoms, 5 bands): 9 s (66 irreducible k-points) and 10 s (144 irreducible k-points) on 4 vCPUs (AMD EPYC).", "Together these used 7.1 vCPU-minutes."]}}